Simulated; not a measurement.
{"formula": "La2Pt4CuSb3", "space_group": "P-4m2", "property": "Bader charges", "method": {"name": "r²SCAN, with Bader's analysis of the density", "program": "our DFT code", "known_error": "In our tests on over 100 crystals, our DFT code's and VASP's mean charges of an element differed by 0.01 e in the median, and by about 0.3 e at most, in perchlorates, where our DFT code's match a calculation with all the electrons."}, "notes": ["Sites are numbered by element in the order of the structure's list, and are given only where an element's atoms differ by 0.05 e or more.", "A Bader charge is not an oxidation state: in a salt it's usually smaller, and in an alloy it also counts how the atoms share the space.", "Our own script averages the atoms' charges, and gives any maximum of the density on a bond between two like atoms of a non-metal or metalloid to those atoms.", "Electrons between the atoms, as in an electride, count as an atom's unless the density has a maximum there.", "The values leave out spin–orbit coupling."], "values": {"mean_charges_e": {"La": 1.66, "Pt": -1.1, "Cu": 0.13, "Sb": 0.31}, "charges_of_unlike_sites_e": {"Pt1": -0.98, "Pt2": -0.97, "Pt3": -1.22}, "mean_basin_volumes_Å3": {"La": 22.4, "Pt": 23.9, "Cu": 14.4, "Sb": 20.9}}, "structure": {"cell": {"a": 4.586, "c": 10.332}, "sites": [["La", "2g", 0, 0.5, 0.2491], ["Pt", "1a", 0, 0, 0], ["Pt", "1b", 0.5, 0.5, 0], ["Pt", "2g", 0, 0.5, 0.6169], ["Cu", "1c", 0.5, 0.5, 0.5], ["Sb", "1d", 0, 0, 0.5], ["Sb", "2g", 0, 0.5, 0.8671]], "relaxed_in": "r²SCAN", "starting_structure": "a calculated one from the Alexandria database"}, "ground_state": {"method": "r²SCAN", "program": "our DFT code", "energy_above_hull_meV_per_atom": 21, "magnetic_order": "none"}, "run_times": {"this_property": ["Our DFT code, r²SCAN single point with Bader charges (10 atoms, 384 k-points): 49 s on 4 vCPUs (AMD EPYC)."]}}